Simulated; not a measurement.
{"formula": "CaSeO4", "space_group": "P2_1/c", "property": "phonon spectrum", "method": {"name": "harmonic phonons by finite displacements in r²SCAN", "program": "The DFT code for the forces and phonopy 4.13 for the interpolation, with our own scripts for the force constants and sums", "known_error": "In our tests of r²SCAN on insulators without moments, the highest optical frequency at Γ, without any longitudinal shift, was typically 1.3% from the measured one (91 crystals) and the entropy at 298 K 1.2% (62), with nine in ten within about 6 and 4%, but one soft polar mode was 30% too low."}, "notes": ["The force constants are from frozen waves at 8 distinct wavevectors, on a superlattice that is at least 13 Å across.", "The LO–TO splitting is from Born charges and ε∞ found by perturbation theory with r²SCAN.", "The optical frequencies at Γ are without the shift of the longitudinal modes.", "The sums over the modes are given whether or not the crystal survives to each temperature, and leave out anharmonicity and thermal expansion.", "An instability between the calculated wavevectors could be missed, as could a weak one to a uniform strain.", "The Debye temperature is that of a Debye spectrum with the same mean frequency, and can lie far from the usual one, which rests on the sound waves.", "The dispersion's lines are in the reciprocal axes of the conventional cell, and run from Γ up to the wave that doubles the primitive cell. A point with * is interpolated, which is least sure for the lowest branches, and can make a real mode imaginary. At ζ = 0 the longitudinal modes have their shift for that direction.", "Wavevectors q are in the reciprocal axes of the conventional cell.", "The remaining notes are on the crystal's structure and ground state.", "A real form can lie above another if it is made at high pressure or temperature. DFT can also misrank two forms, as r²SCAN puts rutile above anatase, and hcp Co above bcc.", "The gap in r²SCAN is typically 20 to 30% too narrow, by our tests."], "caution": "The crystal's structure or ground state is in some doubt; see the notes after the results.", "structure": {"cell": {"a": 6.691, "b": 7.088, "c": 8.316, "beta": 127.12}, "sites": [["Ca", "4e", 0.1876, 0.149, 0.2788], ["Se", "4e", 0.3107, 0.6621, 0.195], ["O", "4e", 0.1197, 0.6546, 0.607], ["O", "4e", 0.1772, 0.5008, 0.2438], ["O", "4e", 0.3432, 0.6018, 0.0208], ["O", "4e", 0.3993, 0.2095, 0.1131]], "relaxed_in": "r²SCAN", "starting_structure": "a calculated one from the Materials Project"}, "values": {"has_imaginary_modes": false, "highest_frequency_cm-1": 953, "optical_frequencies_at_gamma_cm-1": [72, 85, 91, 98, 108, 118, 118, 124, 125, 128, 135, 139, 142, 143, 158, 163, 165, 171, 184, 187, 188, 189, 190, 192, 196, 206, 212, 212, 214, 226, 234, 238, 240, 306, 314, 322, 341, 359, 368, 385, 388, 397, 401, 407, 418, 424, 432, 434, 449, 452, 469, 477, 482, 840, 842, 853, 854, 856, 858, 859, 868, 868, 872, 880, 895, 903, 903, 910, 911], "highest_longitudinal_frequency_at_gamma_cm-1": 953, "frequencies_at_zone_boundary_cm-1": {"q = (0, 0, 1/2)": [49, 49, 74, 74, 86, 86, 96, 96, 122, 122, 126, 126, 137, 137, 148, 148, 158, 158, 159, 159, 174, 174, 189, 189, 191, 191, 204, 204, 212, 212, 225, 225, 226, 226, 232, 232, 314, 314, 332, 332, 364, 364, 383, 383, 402, 402, 413, 413, 440, 440, 451, 451, 464, 464, 479, 479, 839, 839, 851, 851, 857, 857, 863, 863, 885, 885, 891, 891, 903, 903, 930, 930], "q = (0, 1/2, 0)": [58, 58, 72, 72, 96, 96, 104, 104, 110, 110, 114, 114, 127, 127, 139, 139, 150, 150, 170, 170, 174, 174, 192, 192, 200, 200, 203, 203, 209, 209, 223, 223, 225, 225, 236, 236, 304, 304, 341, 341, 376, 376, 390, 390, 404, 404, 409, 409, 435, 435, 442, 442, 461, 461, 482, 482, 847, 847, 853, 853, 856, 856, 869, 869, 885, 885, 892, 892, 905, 905, 917, 917], "q = (0, 1/2, 1/2)": [62, 62, 77, 77, 86, 86, 109, 109, 121, 121, 133, 133, 145, 145, 148, 148, 150, 150, 152, 152, 177, 177, 178, 178, 197, 197, 204, 204, 211, 211, 219, 219, 226, 226, 233, 233, 318, 318, 328, 328, 379, 379, 381, 381, 400, 400, 407, 407, 441, 441, 446, 446, 467, 467, 477, 477, 848, 848, 850, 850, 852, 852, 856, 856, 890, 890, 892, 892, 916, 916, 916, 916], "q = (1/2, 0, 1/2)": [62, 62, 72, 72, 97, 97, 110, 110, 115, 115, 125, 125, 130, 130, 157, 157, 161, 161, 171, 171, 172, 172, 182, 182, 193, 193, 205, 205, 210, 210, 226, 226, 230, 230, 251, 251, 304, 304, 336, 336, 363, 363, 384, 384, 397, 397, 416, 416, 422, 422, 436, 436, 480, 480, 492, 492, 844, 844, 853, 853, 857, 857, 866, 866, 872, 872, 884, 884, 900, 900, 940, 940], "q = (1/2, 0, 0)": [68, 68, 71, 77, 80, 99, 103, 124, 126, 129, 131, 134, 148, 148, 149, 152, 158, 159, 163, 164, 169, 175, 180, 184, 184, 190, 196, 197, 213, 218, 222, 227, 234, 248, 250, 254, 310, 315, 328, 337, 367, 371, 371, 385, 394, 395, 407, 420, 423, 428, 434, 436, 478, 480, 483, 486, 840, 846, 850, 850, 856, 858, 860, 864, 866, 881, 882, 884, 898, 909, 929, 953], "q = (1/2, 1/2, 0)": [76, 76, 81, 81, 97, 97, 119, 119, 126, 126, 140, 140, 142, 142, 147, 147, 152, 152, 161, 161, 168, 168, 176, 176, 186, 186, 206, 206, 207, 207, 224, 224, 250, 250, 255, 255, 316, 316, 333, 333, 367, 367, 383, 383, 399, 399, 412, 412, 420, 420, 433, 433, 476, 476, 486, 486, 844, 844, 850, 850, 853, 853, 859, 859, 872, 872, 889, 889, 908, 908, 938, 938], "q = (1/2, 1/2, 1/2)": [80, 80, 87, 87, 96, 96, 102, 102, 110, 110, 131, 131, 140, 140, 147, 147, 156, 156, 170, 170, 170, 170, 187, 187, 196, 196, 199, 199, 216, 216, 229, 229, 230, 230, 245, 245, 303, 303, 334, 334, 377, 377, 379, 379, 406, 406, 406, 406, 422, 422, 433, 433, 484, 484, 486, 486, 845, 845, 852, 852, 856, 856, 869, 869, 876, 876, 884, 884, 897, 897, 937, 937]}, "dispersion_cm-1": {"(ζ, 0, 0)": {"ζ = 0": [0, 0, 0, 72, 86, 91, 98, 108, 118, 118, 124, 125, 128, 135, 139, 142, 146, 163, 163, 165, 171, 186, 187, 188, 189, 190, 196, 206, 209, 212, 214, 226, 234, 238, 240, 273, 308, 314, 322, 341, 359, 368, 385, 388, 397, 401, 418, 422, 424, 432, 435, 449, 469, 477, 482, 485, 840, 848, 853, 854, 856, 858, 859, 868, 871, 872, 880, 895, 903, 910, 911, 952], "ζ = 1/4*": [42, 44, 59, 76, 83, 96, 109, 116, 119, 123, 127, 133, 134, 143, 147, 153, 158, 158, 165, 166, 170, 175, 178, 178, 186, 192, 202, 203, 210, 217, 217, 221, 238, 239, 242, 264, 311, 311, 325, 339, 365, 367, 378, 388, 392, 401, 413, 421, 423, 431, 431, 446, 474, 477, 484, 485, 842, 844, 851, 853, 855, 859, 859, 867, 868, 877, 880, 894, 902, 902, 923, 953], "ζ = 1/2": [68, 68, 71, 77, 80, 99, 103, 124, 126, 129, 131, 134, 148, 148, 149, 152, 158, 159, 163, 164, 169, 175, 180, 184, 184, 190, 196, 197, 213, 218, 222, 227, 234, 248, 250, 254, 310, 315, 328, 337, 367, 371, 371, 385, 394, 395, 407, 420, 423, 428, 434, 436, 478, 480, 483, 486, 840, 846, 850, 850, 856, 858, 860, 864, 866, 881, 882, 884, 898, 909, 929, 953]}, "(0, ζ, 0)": {"ζ = 0": [0, 0, 0, 72, 85, 91, 99, 108, 118, 123, 124, 125, 129, 135, 139, 142, 143, 158, 163, 166, 171, 184, 187, 189, 190, 192, 195, 203, 206, 212, 214, 225, 234, 238, 240, 258, 306, 314, 322, 341, 368, 380, 385, 387, 397, 407, 418, 423, 424, 434, 442, 449, 452, 469, 477, 482, 842, 852, 853, 854, 858, 859, 868, 868, 872, 880, 895, 903, 903, 906, 910, 923], "ζ = 1/4*": [30, 38, 63, 80, 81, 96, 99, 107, 109, 111, 118, 122, 129, 135, 135, 142, 151, 156, 166, 168, 174, 181, 185, 189, 192, 197, 198, 206, 209, 210, 214, 223, 231, 236, 237, 249, 303, 310, 330, 344, 369, 383, 384, 392, 395, 407, 413, 418, 429, 435, 442, 447, 455, 466, 479, 482, 844, 851, 853, 853, 856, 857, 868, 869, 878, 884, 894, 897, 905, 905, 912, 921], "ζ = 1/2": [58, 58, 72, 72, 96, 96, 104, 104, 110, 110, 114, 114, 127, 127, 139, 139, 150, 150, 170, 170, 174, 174, 192, 192, 200, 200, 203, 203, 209, 209, 223, 223, 225, 225, 236, 236, 304, 304, 341, 341, 376, 376, 390, 390, 404, 404, 409, 409, 435, 435, 442, 442, 461, 461, 482, 482, 847, 847, 853, 853, 856, 856, 869, 869, 885, 885, 892, 892, 905, 905, 917, 917]}, "(0, 0, ζ)": {"ζ = 0": [0, 0, 0, 72, 86, 91, 98, 108, 118, 118, 124, 125, 128, 135, 139, 142, 146, 160, 163, 165, 171, 187, 188, 189, 190, 191, 196, 205, 206, 212, 214, 226, 234, 234, 240, 256, 310, 314, 322, 341, 359, 368, 385, 388, 397, 401, 418, 424, 432, 434, 449, 450, 464, 469, 477, 482, 840, 842, 853, 854, 856, 858, 859, 868, 872, 880, 895, 896, 903, 910, 911, 937], "ζ = 1/4*": [32, 37, 60, 63, 81, 92, 93, 112, 117, 118, 118, 128, 132, 137, 143, 143, 150, 160, 167, 170, 171, 180, 186, 189, 191, 195, 201, 205, 205, 209, 216, 222, 230, 233, 235, 249, 310, 318, 320, 340, 360, 368, 381, 390, 395, 403, 411, 421, 435, 440, 449, 453, 458, 473, 475, 481, 839, 841, 852, 853, 855, 856, 861, 868, 875, 885, 893, 897, 900, 906, 921, 935], "ζ = 1/2": [49, 49, 74, 74, 86, 86, 96, 96, 122, 122, 126, 126, 137, 137, 148, 148, 158, 158, 159, 159, 174, 174, 189, 189, 191, 191, 204, 204, 212, 212, 225, 225, 226, 226, 232, 232, 314, 314, 332, 332, 364, 364, 383, 383, 402, 402, 413, 413, 440, 440, 451, 451, 464, 464, 479, 479, 839, 839, 851, 851, 857, 857, 863, 863, 885, 885, 891, 891, 903, 903, 930, 930]}}, "density_of_states": {"bin_width_cm-1": 50, "percent_of_modes": [1, 8, 14, 15, 12, 1, 6, 7, 10, 6, 0, 0, 0, 0, 0, 0, 3, 14, 5, 0]}, "mean_frequency_cm-1": 386, "mean_frequency_by_element_cm-1": {"Ca": 184, "Se": 341, "O": 448}, "debye_temperature_of_the_mean_frequency_K": 741, "widest_gap_cm-1": 341, "branch_groups": [{"branches": 36, "range_cm-1": [0, 283], "kinetic_energy_percent": {"O": 48, "Ca": 32, "Se": 20}}, {"branches": 4, "range_cm-1": [302, 344], "kinetic_energy_percent": {"O": 94}}, {"branches": 16, "range_cm-1": [359, 497], "kinetic_energy_percent": {"O": 85, "Se": 14}}, {"branches": 16, "range_cm-1": [838, 953], "kinetic_energy_percent": {"O": 84, "Se": 15}}], "zero_point_energy_meV_per_atom": 71.8, "vibrational_free_energy_meV_per_atom": {"50 K": 72, "100 K": 70, "200 K": 59, "298 K": 41, "600 K": -49, "1000 K": -222}, "vibrational_entropy_J_per_K_mol_atoms": {"50 K": 1.6, "100 K": 5.8, "200 K": 14.2, "298 K": 20.9, "600 K": 35.4, "1000 K": 47.3}, "isochoric_heat_capacity_J_per_K_mol_atoms": {"50 K": 3.6, "100 K": 9.0, "200 K": 15.1, "298 K": 18.4, "600 K": 22.6, "1000 K": 24.0}, "isochoric_specific_heat_at_298_K_J_per_g_K": 0.603, "mean_on_site_force_constant_N_per_m": {"Ca": 91, "Se": 966, "O": 269}, "rms_displacement_along_one_axis_at_298_K_Å": {"Ca": 0.097, "Se": 0.08, "O": 0.114}, "rms_displacement_along_one_axis_at_0_K_Å": {"Ca": 0.051, "Se": 0.037, "O": 0.064}, "rms_displacement_by_axis_at_298_K_Å": {"Ca": {"a": 0.101, "b": 0.095, "c": 0.097}, "Se": {"a": 0.077, "b": 0.081, "c": 0.079}, "O": {"a": 0.112, "b": 0.117, "c": 0.111}}}, "ground_state": {"method": "r²SCAN", "program": "dft", "energy_above_hull_meV_per_atom": 8, "magnetic_order": "none"}, "notes_on_the_results": {"notes": ["The zone's boundary is listed only where a wave doubles the cell. The softest mode there has 44% of its kinetic energy on O, 31% on Se and 24% on Ca. O moves furthest.", "The remaining notes are on the crystal's structure and ground state.", "The crystal lies 8 meV per atom above another structure of this formula, one from the Materials Project in space group Cmce."]}, "run_times": {"this_property": ["r²SCAN single point (24 atoms, 48 k-points): 22 s on 4 vCPUs (AMD EPYC).", "r²SCAN single point, 162 runs: from 8 s (24 atoms, 48 k-points) to 95 s (48 atoms, 24 k-points) on 16 vCPUs, summing to 73 min.", "r²SCAN DFPT permittivity and Born charges with their ground state (24 atoms, 36 k-points, further k-points of its own for the field's response): 21 s on 16 vCPUs (AMD EPYC).", "phonopy, phonon spectrum and thermal properties from given force constants (24 atoms): 14 s on 4 vCPUs (Intel Xeon).", "phonopy, phonon density of states from given force constants (24 atoms): 5 s on 4 vCPUs (Intel Xeon).", "phonopy, phonon dispersion from given force constants (24 atoms): 2 s on 4 vCPUs (Intel Xeon).", "Together these used 20 vCPU-hours."]}}